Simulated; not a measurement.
{"formula": "Sr2In2O5", "space_group": "C2/m", "property": "point defect", "of": {"defect": "Sr vacancy"}, "method": {"name": "r²SCAN supercell at one k-point, searched from several starting structures in PBEsol, corrected for its size, and set against HSE06's band edges", "program": "VASP 6.6.1, with our DFT code for the band edges and the permittivity, and pydefect 0.10.1 for the correction", "known_error": "This sort of defect wasn't checked systematically, but donors' levels deeper than 0.1 eV were 0.4 eV from measured ones on average, and anion vacancies' 0.6 eV, and localised holes were up to 0.8 eV too deep; formation energies were 0.5 eV off for Schottky and Frenkel pairs, nearly all in halides, and a like calculation of neutral oxygen vacancies was 0.8 eV off."}, "notes": ["Charges from +4 to −2 were calculated, in a supercell of 72 atoms whose images lie 10.6 Å apart. There, at one mean-value k-point, away from Γ, VASP relaxed 47 defect structures with PBEsol, and then, with r²SCAN, the best at each charge that the defect held. A relaxation stops, often at its first step in the second functional, once it is predicted to gain under 4 meV more in the first or 8 meV in the second, and that gain is counted. One that runs out of steps may have up to 50 meV left. The size correction (after Kumagai and Oba) uses a static permittivity of 10.8 to 18.6 by axis.", "At a charge of 0 or above, the vacancy's holes can bond the anions around it in many ways. So further starting structures brought those anions together, or moved one towards the empty site. The most promising new structures, if any, were also relaxed in r²SCAN, and count where it finds them clearly lower. A still lower one isn't ruled out.", "The remaining notes are on the crystal's structure and ground state.", "The gap of an oxide of Zn, Cd, In or tetravalent Sn in r²SCAN is often half the real one."], "caution": "Some of these results are doubtful; see the notes after them.", "values": {"host_band_gap_eV": 3.03, "stable_charges": [2, 0, -1, -2], "further_charges_may_be_stable": true, "transition_levels": [{"charges": "+2/0", "above_valence_band_eV": 0.38, "below_conduction_band_eV": 2.65}, {"charges": "0/-1", "above_valence_band_eV": null, "below_conduction_band_eV": null}, {"charges": "-1/-2", "above_valence_band_eV": 1.25, "below_conduction_band_eV": 1.78, "kind": "hole localised at the defect"}], "formation_energy_with_fermi_level_at_valence_band_top_eV": {"+2": 2.41, "0": 3.18, "-1": 3.59, "-2": 4.85}, "formation_energy_with_fermi_level_in_mid_gap_eV": 1.82, "growth_for_these_energies": {"favours_the_defect": "most", "chemical_potentials_from_elements_at_0_K_eV": {"Sr": -4.85}, "in_equilibrium_with": ["the phases into which the crystal would decompose, in its place", "O₂ gas at 1000 K and 1 bar", "solid SrO from the Materials Project"]}, "opposite_growth": {"chemical_potentials_from_elements_at_0_K_eV": {"Sr": -2.7}, "in_equilibrium_with": ["the phases into which the crystal would decompose, in its place", "elemental In", "solid SrO from the Materials Project", "solid SrIn₂O₄ from the Materials Project"], "adds_to_formation_energy_eV": 2.15}, "unpaired_electrons": {"+2": 0, "0": 0, "-1": 1, "-2": 0}, "capture_of_a_carrier": {"charge_before": -1, "captures": "electron", "zero_phonon_line_eV": 1.78, "relaxation_energy_eV": 0.94, "mean_phonon_energy_meV": 45, "huang_rhys_factor": 21.0, "classical_barrier_to_nonradiative_capture_eV": 0.18, "emission_peak_if_radiative_eV": 0.83, "emission_width_at_300_K_eV": 0.58}}, "structure": {"cell": {"a": 11.621, "b": 4.124, "c": 6.694, "beta": 123.84}, "sites": [["Sr", "4i", 0.3756, 0, 0.7252], ["In", "4i", 0.1117, 0, 0.8079], ["O", "2a", 0, 0, 0], ["O", "4i", 0.122, 0, 0.4998], ["O", "4i", 0.3497, 0, 0.0836]], "relaxed_in": "r²SCAN", "starting_structure": "a calculated one from the Alexandria database"}, "ground_state": {"method": "r²SCAN", "program": "our DFT code", "energy_above_hull_meV_per_atom": 87, "magnetic_order": "none"}, "notes_on_the_results": {"notes": ["Aligned by the mean electrostatic potential, HSE06's valence-band top lies 0.64 eV below r²SCAN's, and its conduction-band bottom 0.17 eV above r²SCAN's, whose gap is 2.22 eV with the supercell's settings. Unless it is said below, a deep level stays put while those edges move, so its depth changes by that edge's shift.", "The level (+2/0) takes more than one electron at once, and there the charge +1 lies at most 0.38 eV higher (which is what a free hole adds to the charge of 0), so the size of any negative U isn't known. The level (0/−1) isn't settled, since if the localised hole comes out too deep, it comes out too near the valence band. The crossing (0/−2) doesn't depend on that, and lies 0.84 eV above the valence-band top. At the level (−1/−2) the hole is localised on a single O (one with 2 In and 3 Sr neighbours). Its energy is taken from the orbital that it empties, in the distorted cell with that orbital filled, since r²SCAN would spread it out, and moves with the valence-band top from r²SCAN to HSE06.", "At a charge of −2, its 7 nearest O (at first 2.45 to 2.70 Å away) move about 0.15 Å outwards. At a charge of 0, one O atom nearby moves 1.0 Å, and then has 1 O at 1.57 Å. At a charge of +2, one O atom nearby moves 1.1 Å, and then has 1 O at 1.55 Å, while one other O atom moves 1.0 Å, and 4 atoms have between them formed 2 O–O bonds of 1.55 Å. At a charge of −1 the defect has the localised hole. 71% of its orbital is on one O, with 16% in all on two more O nearby. The first O's 2 bonds to In, of 2.22 to 2.26 Å, lengthen by 0.10 Å, and its 3 bonds to Sr, of 2.49 to 2.56 Å, lengthen by between 0.04 and 0.16 Å.", "These energies put the crystal 87 meV per atom above its competing phases of other formulas, so it is taken as level with them, which narrows the chemical potentials' range or fixes them.", "At a charge of −1 the defect can capture an electron from the conduction-band bottom, which frees 1.78 eV. The atoms then move, by 2.7 amu^½ Å in mass-weighted distance, and give 0.94 eV to phonons, so the emission peaks at 0.83 eV. Of that relaxation, 0.33 eV is the correction for the cell's size, mostly for the ions' polarisation beyond it. The motion and its forces are only those within the cell. By the forces that set off that motion, the phonons' mean energy is 45 meV, and so the Huang–Rhys factor is 21. That makes the band 0.49 eV wide at half its height in the cold, and 0.58 eV at 300 K. The two states' parabolas cross 0.18 eV up, which is the classical barrier to capture without light. Any error in HSE06's gap passes into these energies. Stiff modes rule the phonons' mean energy, so the Huang–Rhys factor is a lower bound. In our tests in GaN, this method's emission peaks were 0.15 to 0.9 eV too low.", "By this method a hole also traps itself in the perfect crystal, by 0.55 eV, so no more than the rest of its depth binds it to the defect.", "These numbers aren't settled, and are only for information. Counted from the valence-band top, the runs put the level (0/−1) at 0.42 eV.", "O₂ is taken as no richer than at 1000 K and 1 bar, and all else is at 0 K. With the Fermi level less than 0.61 eV below the conduction-band bottom its energy is below zero, so it would form until it had pushed the Fermi level back. No growth is in equilibrium with so unstable a crystal. Its own atoms' chemical potentials are on average 0.09 eV higher than those that are used, and one element's may be many times that, which would shift the formation energies, but not the levels.", "The level (+2/0) lies inside r²SCAN's own valence band, and would leave the gap if it moved with that edge to HSE06's. By this method, the last hole at a charge of +2 is bound hardly more deeply, if at all, than one that traps itself in the perfect crystal, which gains 0.55 eV with its self-interaction avoided. So it may belong or pass to the host, and that charge may not be stable. Only the nearest neighbours are listed, so longer bonds may be left out. HSE06 often makes so wide a gap too narrow, by a few tenths of an eV or, in the widest, by over 2 eV, so levels may lie further from one edge or both than is given, and one just inside the true gap may be missed. The edges' error also passes into the formation energies of charged states, and of those with a shallow or localised carrier.", "The remaining notes are on the crystal's structure and ground state.", "Another structure of this formula, a measured one (COD 2002271) in space group Ima2, lies 41 meV per atom below the crystal."]}, "run_times": {"this_property": ["Our DFT code, r²SCAN single point (9 atoms, 72 k-points): 4 s on 4 vCPUs (AMD EPYC).", "Our DFT code, HSE06 single point with band energies (9 atoms, 72 k-points, bands at 3 k-points): 80 s on 16 vCPUs (Intel Xeon).", "Our DFT code, r²SCAN single point with band energies (9 atoms, 135 k-points, bands at 4 k-points): 4 s on 4 vCPUs (AMD EPYC).", "Our DFT code, r²SCAN DFPT Γ-point phonons, permittivity and Born charges with their ground state (9 atoms, 120 k-points, further k-points of its own for the field's response): 32 s on 16 vCPUs (AMD EPYC).", "pydefect, finite-size charge corrections, 45 runs: 1 to 3 s each on 4 vCPUs (AMD EPYC), summing to 94 s.", "Its runs, timed or not, include those on the perfect crystal, and any on an element, but not those behind its hull of competing phases."]}}